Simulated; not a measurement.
{"formula": "Y2BC2", "space_group": "I4/mmm", "property": "electric field gradients and quadrupole couplings", "method": {"name": "r²SCAN", "program": "dft", "known_error": "In our tests on 74 crystals, 83 quadrupole couplings of various elements lay typically 10% from the measured ones, and within 25% four times in five, though small ones can be far off."}, "notes": ["The gradients are for atoms at rest. Vzz is the tensor's principal value of largest size. A coupling is the size of eQVzz/h, for the isotope's tabulated quadrupole moment Q (Stone, IAEA, INDC(NDS)-0833, 2021)."], "caution": "Some of these results are doubtful; see the notes after them.", "structure": {"cell": {"a": 3.619, "c": 11.04}, "sites": [["Y", "4e", 0, 0, 0.3512], ["B", "2a", 0, 0, 0], ["C", "4e", 0, 0, 0.1348]], "relaxed_in": "r²SCAN", "starting_structure": "a calculated one, made by putting other elements into a structure from the Materials Project or the Crystallography Open Database and relaxing it with the learned potential PET-OMat"}, "values": {"sites": {"Y": {"Vzz_1e21_V_per_m2": 11.0, "asymmetry": 0.0}, "B": {"Vzz_1e21_V_per_m2": -2.85, "asymmetry": 0.0, "Vzz_axis": "along c (towards a neighbouring C)", "isotope": "11B", "quadrupole_coupling_size_MHz": 2.8, "highest_NQR_line_MHz": 1.4}, "C": {"Vzz_1e21_V_per_m2": -0.93, "asymmetry": 0.0}}}, "ground_state": {"method": "r²SCAN", "program": "dft", "energy_above_hull_meV_per_atom": 1, "magnetic_order": "none"}, "notes_on_the_results": {"notes": ["By Löwdin's projections, B's p orbital along the axis of Vzz holds 0.92 electrons, and the two across it 0.76 each on average. These counts move charge from anions to cations, so they compare only between sites with like neighbours, and to about 0.03 electron. In our tests an imbalance of under 0.2 electron followed the gradient poorly.", "At Y and C, a coarser mesh of k-points may change the gradient by up to a quarter, or by 0.04 × 10²¹ V/m² where it is small."]}, "run_times": {"this_property": ["r²SCAN single point with electric field gradients (5 atoms, 6,561 k-points): 7 s on 16 vCPUs (AMD EPYC).", "r²SCAN single point with electric field gradients (5 atoms, 2,700 k-points): 12 s on 4 vCPUs (AMD EPYC).", "r²SCAN single point (5 atoms, 1,200 k-points): 8 s on 4 vCPUs (AMD EPYC).", "Together these used 3.2 vCPU-minutes."]}}